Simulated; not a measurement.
{"formula": "CuMn5(PO4)4", "space_group": "P2_1", "property": "Bader charges", "method": {"name": "r²SCAN+U (U = 1.7 eV on Mn), with Bader's analysis of the density", "program": "our DFT code", "known_error": "In our tests on over 100 crystals, our DFT code's and VASP's mean charges of an element differed by 0.01 e in the median, and by about 0.3 e at most, in perchlorates, where our DFT code's match a calculation with all the electrons."}, "notes": ["Sites are numbered by element in the order of the structure's list, and are given only where an element's atoms differ by 0.05 e or more.", "A Bader charge is not an oxidation state: in a salt it's usually smaller, and in an alloy it also counts how the atoms share the space.", "Our own script averages the atoms' charges, and gives any maximum of the density on a bond between two like atoms of a non-metal or metalloid to those atoms.", "The remaining notes are on the crystal's structure and ground state.", "r²SCAN binds monovalent Cu in oxides too weakly against divalent Cu and the metal, by about 0.1 eV for each Cu atom in our test against measurement. So it makes Cu₂O unstable against CuO and Cu, though the real one is stable.", "r²SCAN+U can choose the wrong magnetic order, or give one to a crystal that really has none."], "caution": "The crystal's structure or ground state is in some doubt; see the notes after the results.", "structure": {"cell": {"a": 6.092, "b": 11.708, "c": 8.841, "beta": 99.01}, "sites": [["Cu", "2a", 0.0818, 0.0045, 0.1971], ["Mn", "2a", 0.0882, 0.3555, 0.4523], ["Mn", "2a", 0.124, 0.6528, 0.1271], ["Mn", "2a", 0.3778, 0.2625, 0.8799], ["Mn", "2a", 0.4126, 0.5781, 0.5591], ["Mn", "2a", 0.4259, 0.8954, 0.7622], ["P", "2a", 0.047, 0.3735, 0.1124], ["P", "2a", 0.1406, 0.1085, 0.5892], ["P", "2a", 0.3614, 0.8236, 0.4051], ["P", "2a", 0.4363, 0.5347, 0.894], ["O", "2a", -0.0016, 0.4926, 0.0336], ["O", "2a", 0.0773, 0.284, 0.9904], ["O", "2a", 0.0741, 0.5359, 0.4335], ["O", "2a", 0.1284, 0.1805, 0.7352], ["O", "2a", 0.1349, 0.8371, 0.7972], ["O", "2a", 0.1461, 0.8966, 0.373], ["O", "2a", 0.1562, 0.1845, 0.452], ["O", "2a", 0.2211, 0.5291, 0.7759], ["O", "2a", 0.252, 0.3831, 0.2364], ["O", "2a", 0.3545, 0.0351, 0.6172], ["O", "2a", 0.3489, 0.7554, 0.5523], ["O", "2a", 0.3723, 0.7434, 0.2676], ["O", "2a", 0.3795, 0.0634, 0.2035], ["O", "2a", 0.4187, 0.63, 0.0118], ["O", "2a", 0.4259, 0.3963, 0.5738], ["O", "2a", 0.486, 0.4203, 0.9782]], "relaxed_in": "r²SCAN+U (U = 1.7 eV on Mn)", "starting_structure": "a calculated one from the Alexandria database"}, "values": {"mean_charges_e": {"Cu": 1.26, "Mn": 1.6, "P": 3.87, "O": -1.55}, "charges_of_unlike_sites_e": {"O1": -1.51, "O2": -1.57, "O3": -1.56, "O4": -1.56, "O5": -1.56, "O6": -1.5, "O7": -1.55, "O8": -1.49, "O9": -1.56, "O10": -1.56, "O11": -1.56, "O12": -1.57, "O13": -1.49, "O14": -1.57, "O15": -1.57, "O16": -1.57}, "mean_basin_volumes_Å3": {"Cu": 11.7, "Mn": 11.2, "P": 2.8, "O": 14.6}}, "ground_state": {"method": "r²SCAN+U", "program": "our DFT code", "energy_above_hull_meV_per_atom": 17, "magnetic_order": "antiferromagnetic", "kind_of_order_is_decided_in_this_method": false}, "notes_on_the_results": {"notes": ["The remaining notes are on the crystal's structure and ground state.", "The magnetic order is undecided, since the lowest states are too close to rank with confidence.", "The crystal has moments on Cu, which has no U, and in our tests on such compounds the gap in r²SCAN+U was typically a third of HSE06's."]}, "run_times": {"this_property": ["Our DFT code, r²SCAN+U single point with Bader charges (52 atoms, 60 k-points, spin-polarised): 14 min on 16 vCPUs (Intel Xeon)."]}}